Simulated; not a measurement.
{"formula": "TiNb5", "space_group": "Cmmm", "property": "electric field gradients and quadrupole couplings", "method": {"name": "r²SCAN", "program": "dft", "known_error": "In our tests on 74 crystals, 83 quadrupole couplings of various elements lay typically 10% from the measured ones, and within 25% four times in five, though small ones can be far off."}, "notes": ["The gradients are for atoms at rest. Vzz is the tensor's principal value of largest size. A coupling is the size of eQVzz/h, for the isotope's tabulated quadrupole moment Q (Stone, IAEA, INDC(NDS)-0833, 2021). A site's number counts its element's sites in the structure's order."], "caution": "Some of these results are doubtful; see the notes after them.", "structure": {"cell": {"a": 4.658, "b": 13.899, "c": 3.309}, "sites": [["Ti", "2a", 0, 0, 0], ["Nb", "2c", 0.5, 0, 0.5], ["Nb", "4i", 0, 0.3373, 0], ["Nb", "4j", 0, 0.1701, 0.5]], "relaxed_in": "r²SCAN", "starting_structure": "a calculated one from the Alexandria database"}, "values": {"sites": {"Ti": {"Vzz_1e21_V_per_m2": 0.72, "asymmetry": 0.76, "isotope": "49Ti", "quadrupole_coupling_size_MHz": 4.31, "highest_NQR_line_MHz": 0.866}, "Nb1": {"Vzz_1e21_V_per_m2": 1.13, "asymmetry": 0.26, "Vzz_axis": "along a", "isotope": "93Nb", "quadrupole_coupling_size_MHz": 8.77, "highest_NQR_line_MHz": 1.45}, "Nb2": {"Vzz_1e21_V_per_m2": 0.57, "asymmetry": 0.14, "Vzz_axis": "along b", "isotope": "93Nb", "quadrupole_coupling_size_MHz": 4.45, "highest_NQR_line_MHz": 0.74}, "Nb3": {"Vzz_1e21_V_per_m2": 1.08, "asymmetry": 0.74, "Vzz_axis": "along b", "isotope": "93Nb", "quadrupole_coupling_size_MHz": 8.38, "highest_NQR_line_MHz": 1.33}}}, "ground_state": {"method": "r²SCAN", "program": "dft", "energy_above_hull_meV_per_atom": 20, "magnetic_order": "none"}, "notes_on_the_results": {"notes": ["At Nb1, a coarser mesh of k-points changes the gradient by 6%.", "At Nb2, a coarser mesh of k-points changes the gradient by 14%.", "At Nb3, a coarser mesh of k-points changes the gradient by 9%.", "By Löwdin's projections, Nb1's d orbitals hold 4.45 electrons, and dxy + dx²−y² − (dxz + dyz)/2 − dz² is +0.04, with z along the axis of Vzz; Nb2's d orbitals hold 4.42 electrons, and dxy + dx²−y² − (dxz + dyz)/2 − dz² is −0.02, with z along the axis of Vzz; Nb3's d orbitals hold 4.37 electrons, and dxy + dx²−y² − (dxz + dyz)/2 − dz² is +0.01, with z along the axis of Vzz. These counts move charge from anions to cations, so they compare only between sites with like neighbours, and to about 0.03 electron. A positive imbalance makes Vzz more positive, but uneven p orbitals, which aren't counted, often outweigh it.", "At Ti, a coarser mesh of k-points may change the gradient by up to a quarter, or by 0.04 × 10²¹ V/m² where it is small."]}, "run_times": {"this_property": ["r²SCAN single point with electric field gradients (6 atoms, 3,900 k-points): 31 s on 16 vCPUs (Intel Xeon).", "r²SCAN single point with electric field gradients (6 atoms, 1,800 k-points): 54 s on 4 vCPUs (Intel Xeon).", "r²SCAN single point (6 atoms, 864 k-points): 48 s on 4 vCPUs (Intel Xeon).", "Together these used 15 vCPU-minutes."]}}